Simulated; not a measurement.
{"formula": "Sr3C3Te", "space_group": "P-6m2", "property": "electric field gradients and quadrupole couplings", "method": {"name": "r²SCAN", "program": "dft", "known_error": "In our tests on 74 crystals, 83 quadrupole couplings of various elements lay typically 10% from the measured ones, and within 25% four times in five, though small ones can be far off."}, "notes": ["The gradients are for atoms at rest. Vzz is the tensor's principal value of largest size. A coupling is the size of eQVzz/h, for the isotope's tabulated quadrupole moment Q (Stone, IAEA, INDC(NDS)-0833, 2021). A site's number counts its element's sites in the structure's order.", "Spin–orbit coupling is left out, which can move the gradients at and beside Te. In our tests it moved some heavy elements' by next to nothing, and Bi's in Bi₂Se₃ by over half.", "The remaining notes are on the crystal's structure and ground state.", "The gap in r²SCAN is typically 20 to 30% too narrow, by our tests.", "With spin–orbit coupling a gap in r²SCAN is usually too narrow, so it needn't be nearer the real one than the gap without."], "structure": {"cell": {"a": 4.425, "c": 10.023}, "sites": [["Sr", "1a", 0, 0, 0], ["Sr", "2h", "1/3", "2/3", 0.2923], ["C", "1e", "2/3", "1/3", 0], ["C", "2i", "2/3", "1/3", 0.1332], ["Te", "1b", 0, 0, 0.5]], "relaxed_in": "r²SCAN", "starting_structure": "a calculated one from the Open Quantum Materials Database"}, "values": {"sites": {"Sr1": {"Vzz_1e21_V_per_m2": -0.6, "asymmetry": 0.0, "Vzz_axis": "along c", "isotope": "87Sr", "quadrupole_coupling_size_MHz": 4.39, "highest_NQR_line_MHz": 0.732}, "Sr2": {"Vzz_1e21_V_per_m2": 0.77, "asymmetry": 0.0, "Vzz_axis": "along c", "isotope": "87Sr", "quadrupole_coupling_size_MHz": 5.69, "highest_NQR_line_MHz": 0.949}, "C1": {"Vzz_1e21_V_per_m2": -4.29, "asymmetry": 0.0}, "C2": {"Vzz_1e21_V_per_m2": -1.69, "asymmetry": 0.0}, "Te": {"Vzz_1e21_V_per_m2": 10.4, "asymmetry": 0.0}}}, "ground_state": {"method": "r²SCAN", "program": "dft", "energy_above_hull_meV_per_atom": 87, "magnetic_order": "none"}, "run_times": {"this_property": ["r²SCAN single point with electric field gradients (7 atoms, 324 k-points): 9 s on 4 vCPUs (AMD EPYC)."]}}